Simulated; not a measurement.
{"formula": "ZrFeGa5", "space_group": "P4/mmm", "property": "magnetic ground state among collinear orders", "method": {"name": "r²SCAN", "program": "dft", "known_error": "On metals of V to Ni other than oxides and halides in our tests, it told rightly whether a magnet has a net moment or is an antiferromagnet in 82 of 96, made strong magnets' net moments 14% too large on average, and gave moments to 13 of 22 that have no magnetic order. Its competing phases and elements may have used any of our builds. Put on one zero, their energies agreed within 0.13 meV per atom in nine of ten, but about one magnetic run in fifty ended in another state."}, "notes": ["The moments are spins alone, and a site's is that within a sphere whose radius is about 0.4 of its atom's shortest bond.", "r²SCAN puts the magnetic metals Cr, Fe and Co too low in energy beside many of their compounds, so one that has been made can seem unstable, most of all where that element is among its competing phases.", "Plain r²SCAN's moments in the antiferromagnetic metals that we tested were about right where the measured ones are large, but 1 to 2 μB too high where those are about 2 μB or less. Plain r²SCAN also gives moments, small or large, to many metals that have no magnetic order."], "structure": {"cell": {"a": 4.096, "c": 6.735}, "sites": [["Zr", "1a", 0, 0, 0], ["Fe", "1b", 0, 0, 0.5], ["Ga", "1c", 0.5, 0.5, 0], ["Ga", "4i", 0, 0.5, 0.3052]], "relaxed_in": "r²SCAN", "starting_structure": "a calculated one from the Alexandria database"}, "values": {"magnetic_order": "antiferromagnetic", "kind_of_order_is_decided_in_this_method": true, "net_moment_μB_per_formula_unit": 0.0, "site_moments_μB": {"Fe": [1.78, -1.78]}}, "ground_state": {"method": "r²SCAN", "program": "dft", "energy_above_hull_meV_per_atom": 5}, "notes_on_the_results": {"notes": ["Spins are opposed in all of the Fe–Fe pairs at 4.10 Å and in none at 5.79 Å. The spins form alternating (111) layers, 2.7 Å apart.", "This is the lowest state found from six collinear starts. With the two compared states relaxed and with the full k-points, this state lies 114 meV per Fe below the state without moments."]}}